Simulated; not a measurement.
{"formula": "Y5Au4Ga", "space_group": "P4/mmm", "property": "optical response and colour of a metal", "method": {"name": "r²SCAN", "program": "dft", "known_error": "In our tests on 21 metals, its reflectance near 633 nm missed the measured one by 4 percentage points in the median, but by 19 to 28 in copper, TiN and AuAl₂, and in an earlier test by 38 in VN."}, "notes": ["The spectrum is that of independent particles, without local fields or spin–orbit coupling. The free electrons' damping isn't calculated, but taken as 0.1 eV. The transitions between bands are smeared by 0.1 eV, and their lifetimes, which would smooth peaks and dips, are left out.", "A reflectance is a flat surface's at normal incidence, and the colour is that of its mirror reflection in daylight. They and ε are means over polarisations. The film is free-standing and has that mean ε, and the sunlight is AM1.5G. The sphere is far smaller than the wavelength, and a value for a range is a mean over photon energy.", "r²SCAN puts the filled d bands of Au too high, so any transitions from them begin too low, in a true metal by some tenths of an eV.", "The lowest plasmon is taken as the first energy at which ε₁ rises through zero with an ε₂ under 2, or under 5 if that zero is sharp. The strongest peak of energy loss can lie far higher. Over 8 eV ε₁ often grazes zero, so the plasmon can be many eV wide, and another zero could have counted. Its energy hasn't been tested against measurement."], "values": {"unscreened_plasma_energy_of_free_electrons_eV": 4.37, "least_unscreened_plasma_energy_over_polarisations_eV": 3.56, "polarisation_of_plasmon_and_onset": "across c", "lowest_plasmon_eV": 12.34, "interband_onset_eV": null, "reflectance_percent": {"450 nm": 40, "550 nm": 49, "633 nm": 53, "650 nm": 54}, "permittivity_at_633_nm": {"ε1": -3.8, "ε2": 12}, "interband_ε2": {"0.5 eV": 83, "0.75 eV": 61, "1 eV": 28, "1.25 eV": 17, "1.5 eV": 13, "2 eV": 12, "3 eV": 8.5, "5 eV": 6.0}, "plasmonic_quality_−ε1/ε2_at_633_nm": 0.3, "colour_CIELAB": {"L*": 76, "a*": 0, "b*": 10, "C*": 10}, "sunlight_absorbed_by_an_opaque_piece_percent": 40, "daylight_through_a_10_nm_film_percent": 38, "width_of_hyperbolic_range_eV": 0.0, "absorption_of_a_small_sphere_in_water_um2_per_um3": {"400 to 700 nm": 25, "700 to 1350 nm": 7.1}, "mean_interband_ε2_from_800_to_2500_nm": 37}, "structure": {"cell": {"a": 3.578, "c": 17.964}, "sites": [["Y", "1a", 0, 0, 0], ["Y", "2g", 0, 0, 0.2001], ["Y", "2g", 0, 0, 0.4002], ["Au", "2h", 0.5, 0.5, 0.0991], ["Au", "2h", 0.5, 0.5, 0.3017], ["Ga", "1d", 0.5, 0.5, 0.5]], "relaxed_in": "r²SCAN", "starting_structure": "a calculated one from the Alexandria database"}, "ground_state": {"method": "r²SCAN", "program": "dft", "energy_above_hull_meV_per_atom": 55, "magnetic_order": "none"}, "notes_on_the_results": {"notes": ["The free electrons' plasma energy is 4.37 eV (4.7 across c and 3.6 along c). The plasmon is given for light polarised across c, where the crystal conducts best. That polarisation's ε₁ first rises through zero at 2.80 eV, but with an ε₂ of 8.6 that is too damped to count as a plasmon. The lowest zero that is sharp, or has little loss, is the plasmon at 12.34 eV.", "Up to 8 eV, the mean ε₂ of the transitions between bands has a local peak of 7.4 at 5.7 eV. For light polarised across c, the ε₂ of the transitions between bands is already over 1 at 0.3 eV, the lowest energy that is looked at, so no onset is given. A clear window, in which it stays under 1 just above the plasmon, is looked for only where the plasmon lies under 5 eV.", "At 633 nm, depending on the polarisation, it reflects 54% across c and 52% along c, a contrast of 2 points.", "The absorption of a small sphere of it in water has no strong, clear peak between 0.5 and 5 eV, but rises to 56 μm² per μm³ by 5 eV. The sphere's plasmon needs ε₁ near −3.5 and a small ε₂.", "From 3.52 eV to 3.66 eV, ε₁ is negative for one polarisation and positive for another, and that is the widest of several such stretches. But to count as hyperbolic it has to be larger in size than ε₂ in both, and no such range is 0.05 eV wide. Within that stretch it comes nearest at 3.62 eV, where ε is 0.36 + 9.3i across c and −0.37 + 9.4i along c."]}, "run_times": {"this_property": ["r²SCAN single point with independent-particle optics (10 atoms, 288 k-points, 167 bands, k·p interpolation between the k-points): 97 s on 4 vCPUs (AMD EPYC)."]}}